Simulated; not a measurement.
{"formula": "Nb2CuSn", "space_group": "P4/mmm", "property": "optical response and colour of a metal", "method": {"name": "r²SCAN", "program": "dft", "known_error": "In our tests on 21 metals, its reflectance near 633 nm missed the measured one by 4 percentage points in the median, but by 19 to 28 in copper, TiN and AuAl₂, and in an earlier test by 38 in VN."}, "notes": ["The spectrum is that of independent particles, without local fields or spin–orbit coupling. The free electrons' damping isn't calculated, but taken as 0.1 eV. The transitions between bands are smeared by 0.1 eV, and their lifetimes, which would smooth peaks and dips, are left out.", "A reflectance is a flat surface's at normal incidence, and the colour is that of its mirror reflection in daylight. They and ε are means over polarisations. The film is free-standing and has that mean ε, and the sunlight is AM1.5G. The sphere is far smaller than the wavelength, and a value for a range is a mean over photon energy.", "r²SCAN puts the filled d bands of Cu too high, so any transitions from them begin too low, in a true metal by some tenths of an eV.", "The lowest plasmon is taken as the first energy at which ε₁ rises through zero with an ε₂ under 2, or under 5 if that zero is sharp. The strongest peak of energy loss can lie far higher. Over 8 eV ε₁ often grazes zero, so the plasmon can be many eV wide, and another zero could have counted. Its energy hasn't been tested against measurement."], "values": {"unscreened_plasma_energy_of_free_electrons_eV": 5.14, "least_unscreened_plasma_energy_over_polarisations_eV": 4.75, "polarisation_of_plasmon_and_onset": "across c", "lowest_plasmon_eV": 17.28, "interband_onset_eV": null, "reflectance_percent": {"450 nm": 50, "550 nm": 50, "633 nm": 51, "650 nm": 52}, "permittivity_at_633_nm": {"ε1": 0.32, "ε2": 17}, "interband_ε2": {"0.5 eV": 82, "0.75 eV": 41, "1 eV": 27, "1.25 eV": 23, "1.5 eV": 21, "2 eV": 16, "3 eV": 16, "5 eV": 15}, "colour_CIELAB": {"L*": 76, "a*": 0, "b*": 0, "C*": 0}, "sunlight_absorbed_by_an_opaque_piece_percent": 41, "daylight_through_a_10_nm_film_percent": 26, "width_of_hyperbolic_range_eV": 0.0, "absorption_of_a_small_sphere_in_water_um2_per_um3": {"400 to 700 nm": 15, "700 to 1350 nm": 6.0}, "mean_interband_ε2_from_800_to_2500_nm": 35}, "structure": {"cell": {"a": 3.954, "c": 4.387}, "sites": [["Nb", "2e", 0, 0.5, 0.5], ["Cu", "1a", 0, 0, 0], ["Sn", "1c", 0.5, 0.5, 0]], "relaxed_in": "r²SCAN", "starting_structure": "a calculated one from the Alexandria database"}, "ground_state": {"method": "r²SCAN", "program": "dft", "energy_above_hull_meV_per_atom": 67, "magnetic_order": "none"}, "notes_on_the_results": {"notes": ["The free electrons' plasma energy is 5.14 eV (5.3 across c and 4.7 along c). The plasmon is given for light polarised across c, where the crystal conducts best. That polarisation's ε₁ first rises through zero at 1.94 eV, but with an ε₂ of 16 that is too damped to count as a plasmon. The lowest zero that is sharp, or has little loss, is the plasmon at 17.28 eV.", "Up to 8 eV, the mean ε₂ of the transitions between bands has a local peak of 15 at 5.1 eV. For light polarised across c, the ε₂ of the transitions between bands is already over 1 at 0.3 eV, the lowest energy that is looked at, so no onset is given. A clear window, in which it stays under 1 just above the plasmon, is looked for only where the plasmon lies under 5 eV.", "The absorption of a small sphere of it in water has no strong, clear peak between 0.5 and 5 eV, but rises to 32 μm² per μm³ by 5 eV. The sphere's plasmon needs ε₁ near −3.5 and a small ε₂.", "From 5.69 eV to 6.34 eV, ε₁ is negative for one polarisation and positive for another, and that is the widest of several such stretches. But to count as hyperbolic it has to be larger in size than ε₂ in both, and no such range is 0.05 eV wide. Within that stretch it comes nearest at 6.24 eV, where ε is −4.3 + 11i across c and 0.33 + 9.3i along c."]}, "run_times": {"this_property": ["r²SCAN single point with independent-particle optics (4 atoms, 864 k-points, 62 bands, k·p interpolation between the k-points): 41 s on 4 vCPUs (AMD EPYC)."]}}